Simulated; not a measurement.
{"formula": "LiV3O8", "space_group": "P2_1/m", "property": "the optical frequencies, with the atoms that move in each", "method": {"name": "lattice dynamics at Γ, starting from the crystal as relaxed in optB86b-vdW", "program": "VASP 6.6.1", "run_in": "optB86b-vdW", "as_run": ["VASP calculated the vibrations at Γ from displacements in optB86b-vdW, for the relaxed crystal."], "in_general": "The harmonic frequencies at the zone centre of the primitive cell are calculated in the ground state's own method and magnetic order, for a metal or an insulator. They leave out the longitudinal shift, anharmonicity and the rest of the zone, so they can't show that a crystal is stable. Against 15 or more crystals' measurements, r²SCAN's and HSE06's highest frequency was typically 2 or 3% off, more if soft. Our DFT code gives the force constants, or VASP the forces on displaced atoms, from which our own scripts take them. The scripts impose the crystal's symmetry and the acoustic sum rule, and find the modes."}, "notes": ["VASP calculated the vibrations at Γ from displacements in optB86b-vdW, for the relaxed crystal."], "values": {"lowest_optical_vibration_at_Γ_in_cm⁻¹": 40, "highest_vibration_at_Γ_without_the_longitudinal_shift_in_cm⁻¹": 1030}, "structure": {"cell": {"a": 6.661, "b": 3.558, "c": 11.75, "beta": 104.49}, "sites": [["Li", "2e", 0.1846, 0.25, 0.1811], ["V", "2e", 0.6973, 0.25, 0.039], ["V", "2e", 0.73, 0.25, 0.3068], ["V", "2e", 0.8674, 0.25, 0.58], ["O", "2e", 0.0532, 0.25, 0.4296], ["O", "2e", 0.1811, 0.25, 0.6756], ["O", "2e", 0.3926, 0.25, 0.9576], ["O", "2e", 0.5025, 0.25, 0.2182], ["O", "2e", 0.6649, 0.25, 0.4502], ["O", "2e", 0.7604, 0.25, 0.6888], ["O", "2e", 0.8251, 0.25, 0.9382], ["O", "2e", 0.8771, 0.25, 0.1742]], "relaxed_in": "optB86b-vdW", "starting_structure": "a calculated one from the Materials Project"}, "notes_on_the_results": {"notes": ["Optical vibrations at Γ in cm⁻¹, each with the element that has the largest share of its kinetic energy: 40 (73% Li), 42 (87% Li), 60 (60% V), 73 (56% O), 76 (67% V), 83 (51% V), 96 (67% V), 119 (62% V), 139 (74% V), 144 (49% O), 151 (52% V), 170 (66% V), 187 (36% Li), 189 (65% Li), 192 (44% Li), 206 (84% O), 210 (52% O), 212 (61% O), 217 (55% O), 228 (70% O), 235 (85% O), 235 (78% O), 237 (98% O), 241 (73% O), 254 (81% O), 254 (66% O), 259 (81% O), 264 (89% O), 266 (68% O), 274 (72% O), 277 (80% O), 280 (80% O), 303 (83% O), 307 (92% O), 307 (92% O), 308 (72% O), 312 (91% O), 316 (76% O), 334 (58% O), 369 (51% Li), 371 (68% O), 383 (62% O), 395 (54% Li), 438 (82% O), 451 (87% O), 456 (94% O), 466 (89% O), 469 (88% O), 495 (86% O), 501 (95% O), 508 (84% O), 516 (84% O), 529 (98% O), 554 (77% O), 579 (69% O), 613 (66% O), 616 (98% O), 653 (98% O), 703 (87% O), 709 (81% O), 721 (97% O), 787 (75% O), 805 (82% O), 951 (76% O), 965 (76% O), 979 (75% O), 985 (75% O), 1018 (74% O), 1030 (74% O). In a polar crystal these are the transverse frequencies.", "Each element's frequency in cm⁻¹, if one of its atoms moved in every primitive cell, all in step, with the other atoms held, as a root mean square over sites and directions: Li 258, V 403 and O 500. That leaves out the forces between an atom and its own copies, the nearest 3.6 Å away, so an atom that moved alone could be far faster. The root mean square of all the frequencies at Γ, with the three acoustic ones as zero, is 462 cm⁻¹."]}, "run_times": {"this_calculation": ["VASP, optB86b-vdW forces in one displaced cell for Γ phonons, 48 runs (24 atoms, 60 k-points): 4.5 to 14 min each on 16 vCPUs, summing to 6.5 h."]}}